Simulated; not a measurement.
{"series": "The residual resistivity of ZrSi (CrB type) as it loses its order", "what_changes": "the long-range chemical order, and lastly the lattice", "about": "These values are gathered from the members' own records, and the series may have further members that aren't given here. A pair of members is compared in the methods that have both. The methods disagree on it if two put it in opposite orders, each by more than any stated margin, and it's otherwise too close to tell if one is within that margin. Signs are counted likewise. A percentage is null where the mean size is within the margin. Agreement between methods doesn't show that they're right.", "quantities": [{"quantity": "the residual resistivity, in µΩ·cm", "methods_and_checks": [{"for": ["an order of 0.75"], "about": "The Kubo–Greenwood formula on plane-wave DFT in VASP, with our own extrapolation from an added scattering rate η to none, in three random supercells of about 200 sites, with their atoms at rest after relaxations by a learned potential and then PBEsol. The cells' scatter leaves a value unsure by several per cent or more, in all the methods alike, so close members' order is unsure. We didn't calculate whether a crystal would hold so much disorder. We compared about 680 of our results with about 3 defects for each 100 sites, in PBEsol, with the dilute limit by another method and program, which they needn't match exactly. In hosts with ample carriers, about 530 defects with no spin gave a median of 0.99 times that limit, with four fifths between 0.78 and 1.22 times, and all between 0.3 and 2.5. Another 70 weak scatterers, whose limit is under 5 µΩ·cm, gave 0.8 to 2.3 times, and 34 that were run with spin 0.2 to 1.9. In semimetals and other hosts with few carriers, 46 gave 0.1 to 3.3 times. That leaves out the cases that we call unresolved and ten whose guests lay in another place, and no larger amount was compared. The functionals share these errors, so their spread is no bound on them. This method narrowly passed its lab check on crystals. r²SCAN (or PBEsol, for three with moments) was off by a factor of 1.32 on average, where our limit for passing is 1.35, against the measured residual resistivities of 21 crystals with 2 to 26% of vacancies or solutes. It gave 0.6 to 1.3 times the measured value, but 3.5 times for one nitride whose perfect crystal is unstable. It put in the right order all ten pairs that differ only in amount, and whose measured values differ by over 20%. None had interstitials or exchanged atoms, and none was of NiAl, TiN, Ru, Mo, Rh or Ir."}, {"for": ["amorphous"], "about": "The Kubo–Greenwood formula on plane-wave DFT in VASP, with our own extrapolation from an added scattering rate η to none, in three glasses of about 140 atoms that a learned potential quenched, with their atoms at rest after relaxations by a learned potential and then PBEsol. The cells' scatter leaves a value unsure by several per cent or more, in all the methods alike, so close members' order is unsure. We haven't tested the size of the glass's cell, or the speed of its quench. This method missed its lab check on glasses. r²SCAN (or PBEsol, for one with moments) was off by a factor of 1.5 on average, where our limit for passing is 1.35, against the measured resistivities of 14 amorphous alloys of transition metals with Si, Al or N. It was too low for 12 of them, and sevenfold too low for the richest in Si. It also put two of Ti with Si in the wrong order, among three pairs that differ only in composition. All were of two elements, only one had N, and none had Cu, Ru, Rh, Ir, B, C, O or two transition metals."}], "members": [{"member": "an order of 0.75", "note": "In the relaxation up to 16% of a cell's atoms on sites moved by over 0.6 Å, so the lattice has partly rebuilt itself, and the name says only how it began. A cell changed its shape by 4%, which a film's surroundings might not allow.", "r²SCAN": 184.0, "PBEsol": 178.0, "LDA": 178.0}, {"member": "amorphous", "r²SCAN": 203.0, "PBEsol": 199.0, "LDA": 199.0}], "agreement": {"margin": 2.0, "all methods": {"on_each_member's_sign": {"agree": 2, "disagree": 0}, "on_each_pair's_order": {"agree": 1, "disagree": 0}}, "PBEsol against r²SCAN": {"on_each_member's_sign": {"agree": 2, "disagree": 0}, "on_each_pair's_order": {"agree": 1, "disagree": 0}, "mean_difference": -5.0, "mean_absolute_difference_as_percent_of_the_mean_size": 2.6, "mean_absolute_difference_in_changes_between_members_as_percent_of_their_mean_size": 10.5}, "LDA against r²SCAN": {"on_each_member's_sign": {"agree": 2, "disagree": 0}, "on_each_pair's_order": {"agree": 1, "disagree": 0}, "mean_difference": -5.0, "mean_absolute_difference_as_percent_of_the_mean_size": 2.6, "mean_absolute_difference_in_changes_between_members_as_percent_of_their_mean_size": 10.5}}}]}